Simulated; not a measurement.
{"material": "amorphous SiO₂/largely crystalline HfO₂ with an oxide layer of 75% Ac and 25% Mg", "family": "dipole layers between amorphous silica and largely crystalline hafnia", "design": {"dopant": "Mg", "codopant": "Ac", "share": 75}, "added_cations_1e14_per_cm2": {"Ac": 5.44, "Mg": 1.81}, "method": "Learned potentials made this structure. NEP89 quenched the two films, and PET-MAD relaxed them, and then, with every mass set to 25 u, melted the middle of the stack at 5000 K, held it at 3200 K for 4.5 ps, cooled it to 1400 K in 9 ps and then to 100 K, and relaxed it. r²SCAN at 500 eV (PAW, Γ point, dipole correction) then relaxed it for up to 12 steps, towards 0.12 eV/Å. Atoms tagged 0 stayed where the potentials put them, and those tagged 2 moved as one body. The undoped stacks' and crystalline oxides' values were calculated beforehand in the DFT code, with the same PAW files. A threshold shift is the vacuum step of a blank, which is the same stack with a layer of HfO₂, less this stack's.", "check_against_measurements": "This method missed its check: for six elements, differences between mean shifts were 0.32 V off, where 0.25 was allowed and predicting no change gives 0.44. That supports a large change's direction, and not its size. The other quantities are unchecked. No measured shift was compared for Ac.", "limits": "There is no silicon channel, gate metal or fixed charge, and the layer was put at the interface by hand. The potentials have no explicit long-range electrostatics. PET-MAD's energies favour large dipoles more than r²SCAN's do, so it probably exaggerates differences between layers. The slab's free faces can set its gap. The melt's height is fixed by an assumed volume for each oxide, which the added thickness mostly repeats.", "note": "This is one small glass. Its step scatters from glass to glass by 0.6 to 1.2 V, depending on the layer, so only the mean of many is a prediction. A state's shares are as the DFT code divides it among the atoms, and another division would give other shares.", "zero_of_the_shifts": "The blank only adds HfO₂ to HfO₂, which should shift nothing, yet its vacuum step lies 0.26 ± 0.05 V from that of the stack with no layer, for an unknown cause. So the zero of these shifts is unsure by about that much, and those from the blank were mostly more negative than the measured ones.", "threshold_shift_of_all_cells_V": {"mean": -0.437, "standard_error": 0.076, "cells": 127, "mean_from_the_stack_with_no_layer": -0.168}, "r2SCAN": {"vacuum_step_hafnia_less_silica_eV": -1.151, "slab_gap_eV": 4.454, "highest_filled_state_shares": {"Si": 0.01, "O": 0.94, "Hf": 0.03, "Ac": 0.02, "Mg": 0.0}, "lowest_empty_state_shares": {"Si": 0.02, "O": 0.46, "Hf": 0.48, "Ac": 0.03, "Mg": 0.01}, "threshold_shift_V": -1.25, "largest_force_left_eV_per_angstrom": 0.077, "dopants": {"Ac": {"effective_coordination_number": 5.82, "oxygen_bond_angstrom": 2.55, "share_of_its_oxygens_on_Si": 0.62, "share_of_its_oxygens_on_Hf": 0.53}, "Mg": {"effective_coordination_number": 4.7, "oxygen_bond_angstrom": 2.044, "share_of_its_oxygens_on_Si": 0.45, "share_of_its_oxygens_on_Hf": 0.55}}, "Si_O_Si_bridges": 39, "oxygens_on_one_Si": 18, "O_O_bonds": 0}, "structure_from_the_learned_potentials": {"cell_angstrom": [10.5, 10.5, 29.0], "elements": "Si O O O O O Si Si Si O O Si O O O O Si O Si O O Si Si O O O Si O O Si O O Si Si O Si O Si O O Si Si Si O O O O O Si O O O O O O O O O Si O O O Si O Si O Si O O O Si O Hf Hf Hf O O O O O O O O O O O O Hf Hf Hf O O Hf Hf Hf O Hf Hf O Hf Hf O O O O O Hf O O O Hf Hf O Hf O O O Hf O Hf O O O O O O O O Hf O O O O O O Hf Hf Hf O Hf O O O O O Ac O O Ac Ac O O Ac O O Ac Ac O O O Mg Mg O", "tags": "1110001011101001010110000001010001111000110010010101001010110110100101012222112221122111111211222121212111221111211122122111122222122121222111221111111111111111111", "positions_angstrom": [[0.003, 5.951, 12.756], [8.83, 5.008, 9.741], [6.276, 8.673, 11.117], [1.648, 9.165, 5.505], [3.771, 7.743, 5.127], [7.476, 1.032, 5.768], [7.819, 1.217, 15.208], [8.667, 5.42, 8.181], [5.329, 5.726, 12.979], [9.851, 0.756, 12.43], [7.398, 0.144, 14.072], [5.131, 8.196, 5.914], [8.864, 4.896, 15.522], [7.151, 5.95, 8.061], [3.136, 3.356, 7.07], [4.597, 6.88, 12.117], [9.757, 3.975, 6.159], [9.482, 4.57, 13.087], [4.71, 3.02, 7.042], [0.328, 2.8, 11.078], [1.9, 4.161, 9.39], [0.182, 9.459, 6.121], [2.316, 7.725, 5.823], [6.136, 0.165, 7.79], [9.752, 8.157, 5.784], [8.655, 4.036, 7.347], [6.038, 0.501, 6.23], [4.35, 0.583, 9.797], [9.465, 2.635, 5.354], [1.467, 3.999, 10.954], [4.958, 1.707, 6.104], [1.26, 6.576, 5.404], [10.224, 6.617, 5.969], [4.742, 8.184, 11.141], [2.032, 0.768, 11.367], [3.627, 0.452, 11.234], [4.688, 5.756, 14.472], [5.891, 5.716, 7.072], [1.317, 1.88, 8.372], [0.708, 3.971, 6.876], [5.703, 1.231, 9.069], [4.001, 3.074, 12.765], [0.189, 0.71, 8.531], [9.818, 6.382, 7.54], [2.632, 6.414, 16.478], [0.458, 9.828, 7.697], [9.933, 0.17, 5.405], [4.345, 1.521, 12.271], [9.016, 1.282, 6.121], [7.607, 7.667, 18.041], [6.062, 6.858, 5.898], [10.348, 0.362, 10.048], [9.345, 1.273, 7.742], [4.539, 5.926, 7.964], [3.874, 7.748, 9.811], [2.402, 7.455, 7.433], [9.411, 7.161, 12.572], [9.585, 5.311, 5.23], [0.443, 1.166, 11.359], [2.659, 3.555, 11.977], [4.741, 8.423, 7.485], [3.896, 9.459, 11.833], [9.381, 3.727, 14.546], [5.104, 2.772, 8.587], [7.141, 7.828, 16.437], [5.697, 9.625, 5.408], [1.774, 3.389, 7.941], [0.846, 5.403, 11.477], [5.662, 4.224, 6.472], [6.921, 5.799, 12.991], [3.788, 7.325, 8.24], [6.871, 1.571, 10.134], [4.327, 4.548, 23.433], [7.827, 9.8, 23.451], [6.077, 1.883, 22.336], [7.827, 0.768, 22.059], [0.758, 10.469, 17.518], [3.372, 8.674, 15.109], [6.078, 8.506, 23.82], [4.328, 3.294, 21.848], [7.831, 8.549, 21.866], [6.288, 6.382, 16.429], [0.72, 2.379, 18.036], [6.075, 5.695, 23.866], [6.074, 0.449, 23.872], [6.072, 2.148, 20.17], [9.572, 2.073, 20.183], [4.311, 7.191, 15.963], [4.275, 8.871, 19.704], [6.037, 6.152, 18.707], [6.122, 7.46, 20.23], [4.327, 0.767, 22.051], [0.774, 1.2, 15.748], [0.833, 3.402, 19.778], [4.326, 9.802, 23.448], [0.826, 0.768, 22.052], [0.827, 4.549, 23.439], [7.802, 3.569, 19.764], [4.329, 8.547, 21.865], [6.133, 0.918, 18.534], [7.825, 4.547, 23.437], [0.787, 6.287, 14.09], [2.577, 0.452, 23.869], [9.703, 4.555, 19.577], [4.385, 10.333, 18.076], [5.994, 4.685, 20.138], [2.578, 7.137, 22.346], [9.573, 3.256, 23.812], [9.492, 7.442, 20.161], [0.944, 10.265, 14.534], [4.259, 3.614, 19.686], [0.81, 8.582, 19.748], [9.58, 8.508, 23.822], [7.892, 8.855, 19.776], [4.485, 2.361, 18.092], [2.631, 7.44, 20.193], [7.828, 6.023, 22.053], [9.576, 1.886, 22.34], [4.469, 7.562, 18.138], [9.578, 7.139, 22.347], [2.579, 5.696, 23.866], [2.434, 9.909, 19.622], [9.148, 0.972, 16.135], [7.501, 4.863, 18.165], [2.388, 4.626, 19.473], [2.578, 3.256, 23.804], [0.822, 3.295, 21.854], [9.578, 0.451, 23.873], [2.577, 1.885, 22.335], [7.826, 3.296, 21.851], [0.854, 7.486, 18.091], [9.577, 5.696, 23.866], [0.828, 6.02, 22.052], [7.809, 10.246, 18.213], [0.827, 8.546, 21.865], [9.499, 0.933, 18.402], [0.827, 9.802, 23.447], [6.078, 7.138, 22.345], [6.076, 3.254, 23.806], [2.645, 0.953, 18.29], [7.828, 2.255, 18.266], [9.735, 9.929, 19.76], [4.328, 6.021, 22.048], [2.577, 8.508, 23.819], [6.052, 9.945, 19.967], [4.526, 0.203, 14.909], [4.135, 2.89, 14.352], [2.627, 2.114, 20.08], [1.046, 8.153, 15.551], [8.253, 9.453, 12.183], [4.53, 4.963, 18.048], [6.436, 1.435, 16.113], [9.578, 5.897, 17.673], [5.98, 8.818, 15.948], [0.23, 2.962, 14.886], [7.818, 3.604, 11.161], [5.562, 3.848, 16.127], [8.496, 7.716, 15.569], [2.745, 1.213, 16.241], [5.133, 4.188, 12.293], [8.336, 6.323, 14.163], [2.73, 6.316, 18.468], [8.082, 2.684, 14.397]]}, "structure_after_r2SCAN": {"cell_angstrom": [10.5, 10.5, 29.0], "elements": "Si O O O O O Si Si Si O O Si O O O O Si O Si O O Si Si O O O Si O O Si O O Si Si O Si O Si O O Si Si Si O O O O O Si O O O O O O O O O Si O O O Si O Si O Si O O O Si O Hf Hf Hf O O O O O O O O O O O O Hf Hf Hf O O Hf Hf Hf O Hf Hf O Hf Hf O O O O O Hf O O O Hf Hf O Hf O O O Hf O Hf O O O O O O O O Hf O O O O O O Hf Hf Hf O Hf O O O O O Ac O O Ac Ac O O Ac O O Ac Ac O O O Mg Mg O", "tags": "1110001011101001010110000001010001111000110010010101001010110110100101012222112221122111111211222121212111221111211122122111122222122121222111221111111111111111111", "positions_angstrom": [[-0.174, 6.07, 12.423], [8.836, 5.037, 9.728], [6.133, 8.733, 10.794], [1.648, 9.165, 5.505], [3.771, 7.743, 5.127], [7.476, 1.032, 5.768], [7.753, 1.221, 14.748], [8.667, 5.42, 8.181], [5.252, 5.735, 12.744], [9.769, 0.984, 12.384], [7.284, 0.197, 13.595], [5.131, 8.196, 5.914], [8.576, 4.936, 15.157], [7.151, 5.95, 8.061], [3.136, 3.356, 7.07], [4.562, 6.987, 12.02], [9.757, 3.975, 6.159], [9.367, 4.643, 12.732], [4.71, 3.02, 7.042], [0.298, 2.89, 10.916], [1.952, 4.206, 9.334], [0.182, 9.459, 6.121], [2.316, 7.725, 5.823], [6.136, 0.165, 7.79], [9.752, 8.157, 5.784], [8.655, 4.036, 7.347], [6.038, 0.501, 6.23], [4.216, 0.557, 9.609], [9.465, 2.635, 5.354], [1.422, 4.085, 10.871], [4.958, 1.707, 6.104], [1.26, 6.576, 5.404], [10.224, 6.617, 5.969], [4.634, 8.267, 11.029], [1.948, 0.836, 11.221], [3.52, 0.503, 11.066], [4.612, 5.685, 14.219], [5.891, 5.716, 7.072], [1.317, 1.88, 8.372], [0.708, 3.971, 6.876], [5.646, 1.19, 9.054], [3.968, 3.147, 12.553], [0.189, 0.71, 8.531], [9.818, 6.382, 7.54], [2.502, 6.52, 16.096], [0.458, 9.828, 7.697], [9.933, 0.17, 5.405], [4.283, 1.627, 11.98], [9.016, 1.282, 6.121], [7.531, 7.792, 17.661], [6.062, 6.858, 5.898], [10.274, 0.39, 10.036], [9.345, 1.273, 7.742], [4.539, 5.926, 7.964], [3.706, 7.77, 9.774], [2.402, 7.455, 7.433], [9.252, 7.256, 12.127], [9.585, 5.311, 5.23], [0.379, 1.292, 11.313], [2.54, 3.626, 11.958], [4.741, 8.423, 7.485], [3.816, 9.546, 11.731], [9.246, 3.828, 14.195], [5.104, 2.772, 8.587], [7.067, 7.963, 16.058], [5.697, 9.625, 5.408], [1.774, 3.389, 7.941], [0.855, 5.538, 11.288], [5.662, 4.224, 6.472], [6.85, 5.719, 12.758], [3.788, 7.325, 8.24], [6.802, 1.388, 10.159], [4.26, 4.667, 22.997], [7.76, 9.92, 23.015], [6.01, 2.003, 21.9], [7.76, 0.888, 21.623], [0.683, 10.568, 17.029], [3.351, 8.649, 14.67], [6.012, 8.625, 23.384], [4.261, 3.414, 21.412], [7.764, 8.669, 21.43], [6.249, 6.508, 16.048], [0.66, 2.452, 17.643], [6.008, 5.814, 23.43], [6.007, 0.569, 23.436], [6.058, 2.25, 19.744], [9.485, 2.187, 19.746], [4.219, 7.203, 15.609], [4.2, 8.992, 19.264], [5.973, 6.267, 18.314], [6.051, 7.584, 19.825], [4.26, 0.887, 21.615], [0.752, 1.356, 15.319], [0.767, 3.517, 19.346], [4.26, 9.921, 23.012], [0.76, 0.888, 21.616], [0.76, 4.669, 23.002], [7.761, 3.668, 19.322], [4.262, 8.667, 21.429], [6.069, 1.017, 18.089], [7.758, 4.667, 23.001], [0.403, 6.391, 13.872], [2.51, 0.571, 23.433], [9.656, 4.668, 19.134], [4.305, 10.434, 17.644], [5.93, 4.801, 19.74], [2.512, 7.257, 21.909], [9.506, 3.375, 23.376], [9.427, 7.568, 19.74], [1.226, 10.5, 14.094], [4.207, 3.74, 19.236], [0.745, 8.716, 19.321], [9.513, 8.628, 23.386], [7.833, 8.984, 19.352], [4.472, 2.46, 17.704], [2.555, 7.556, 19.78], [7.761, 6.143, 21.617], [9.509, 2.006, 21.904], [4.381, 7.659, 17.749], [9.512, 7.258, 21.91], [2.512, 5.816, 23.43], [2.356, 10.024, 19.183], [9.104, 1.005, 15.648], [7.448, 4.99, 17.78], [2.32, 4.737, 19.046], [2.511, 3.376, 23.368], [0.755, 3.415, 21.418], [9.511, 0.57, 23.437], [2.51, 2.004, 21.899], [7.76, 3.415, 21.415], [0.792, 7.645, 17.673], [9.51, 5.816, 23.43], [0.762, 6.14, 21.616], [7.758, 10.361, 17.798], [0.76, 8.666, 21.428], [9.444, 1.036, 17.937], [0.76, 9.922, 23.011], [6.011, 7.258, 21.909], [6.009, 3.373, 23.369], [2.59, 1.096, 17.872], [7.768, 2.393, 17.779], [9.685, 10.06, 19.315], [4.261, 6.14, 21.612], [2.51, 8.628, 23.382], [5.98, 10.055, 19.528], [4.42, 0.27, 14.557], [4.28, 2.931, 14.094], [2.567, 2.239, 19.666], [1.008, 8.343, 15.156], [8.154, 9.7, 11.571], [4.496, 5.077, 17.623], [6.422, 1.424, 15.722], [9.516, 6.061, 17.23], [5.893, 8.929, 15.594], [0.118, 3.157, 14.598], [7.631, 3.666, 11.124], [5.858, 3.928, 15.778], [8.442, 7.844, 15.226], [2.675, 1.451, 15.894], [5.018, 4.269, 11.933], [8.266, 6.489, 13.821], [2.626, 6.432, 18.06], [7.979, 2.74, 13.977]]}, "run_times": ["melt and quench of 2 cells with the learned potential PET-MAD, 64 runs (163 atoms): 2,132 to 4,833 s each on 4 vCPUs (AMD EPYC, Intel Xeon).", "r²SCAN relaxation, 127 runs (163 atoms): 269 to 2,180 s each on 16 vCPUs (AMD EPYC, Intel Xeon).", "HSE06 single point, 4 runs (163 atoms): 701 to 1,604 s each on 16 vCPUs (AMD EPYC, Intel Xeon)."]}